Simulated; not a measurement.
{"material": "amorphous Be₂Ta₂O₇ on 4H-SiC", "family": "amorphous insulators on GaN and silicon carbide", "design": {"channel": "4H-SiC", "host": "Be", "guest": "Ta", "share": 0.5, "nitrogen": 0}, "what": "band alignment of amorphous Be₂Ta₂O₇ on 4H-SiC(0001)", "method": "The line-up is the mean of 10 stacks in r²SCAN, and the insulator's edges are the median of 6 vibrating cells in dielectric-dependent PBE0. All were quenched with the learned potential PET-MAD. The channel's edges are HSE06's, with spin–orbit coupling. The code is our DFT code, but for the channel's lattice and spin–orbit shift and the permittivity, which are VASP's. The interfaces are abrupt, with no interlayer. A stack has a gap if r²SCAN gives it over 0.3 eV at its one k-point. The others are averaged in, and the barriers are unsound if they are the majority. The optical permittivity is from r²SCAN in VASP.", "check_against_measurements": {"summary": "Barriers for holes were compared with 18 photoemission values from three groups, mostly of simple oxides on GaN. A change of insulator within one group's values was 0.63 eV off, against 1.03 eV for predicting no change, but among the metal oxides alone it was hardly better than predicting no change. Barriers for electrons failed the same check (1.6 eV off, no better than no change), and oxynitrides, the interface's own dipole and the other properties are unchecked.", "properties": {"barrier for holes": {"bar": "missed, with an error in a change of 0.63 eV, where 0.5 was allowed and predicting no change gives 1.03", "least_change_taken_as_resolved": "0.65 eV"}}, "failed": {"barrier for electrons": "an error in a change of 1.63 eV, against a bar of 0.50 and 1.60 for predicting no change"}}, "known_limit": "Against 12 measured cases on GaN and SiC, ten of this method's conduction edges were within about 0.8 eV, as often high as low. MgO's was about 3 eV too low, and that of an oxide of Al and Ti 1.5 eV too high. So a change in the barrier for electrons between insulators was no better than predicting none.", "caveats": ["By our own rule, a cell is partly crystallised if its cations' strongest Bragg peak is over half a perfect crystal's. Glassy ones have 0.15 to 0.4 of it, and some lie between.", "The hybrid's gaps of these glasses can miss those of real films by about 2 eV either way. Silica's is 9.9 eV against a measured 8.9 (Afanas'ev and Stesmans, 2000), and MgO's barriers on GaN are 2.3 eV for holes and 0.1 for electrons, against a measured 1.2 and 2.8 (Supardan and colleagues, 2019)."], "percent_of_stacks_with_a_gap": 100.0, "channel_gap_ev": 3.137, "values": {"electron_barrier_ev": 0.335, "hole_barrier_ev": 2.728, "insulator_gap_ev": 6.199, "density_g_cm3": 5.757, "optical_permittivity": 3.471}, "standard_errors_of_sampling": {"electron_barrier_ev": 0.15, "hole_barrier_ev": 0.13, "insulator_gap_ev": 0.162, "density_g_cm3": 0.083, "optical_permittivity": 0.066}, "partly_crystallised_but_counted_with_the_rest": {"stacks": "0 of 10", "cells_of_the_glass": "0 of 6"}, "definitions": "The barrier for holes is the channel's valence edge less the insulator's, and that for electrons is the insulator's conduction edge less the channel's. By our own rule, the glass's valence edge passes over one filled level for every 20 anions, which in oxides usually puts it 0.2 to 0.7 eV under the highest, and with nitrogen can put it further. Its conduction edge passes over up to as many empty levels that are spread over fewer than ten atoms.", "run_times": ["r²SCAN and HSE06 on the channel's crystal in our DFT code (8 atoms): 8 s on 16 vCPUs (Intel Xeon).", "melt, quench and vibrations of the glass with PET-MAD, 6 runs (110 atoms): 1,181 to 3,179 s each on 4 vCPUs (AMD EPYC, Intel Xeon).", "r²SCAN relaxation of the glass in our DFT code, 6 runs (110 atoms): 138 to 606 s each on 16 vCPUs (AMD EPYC, Intel Xeon).", "levels of the glass in our DFT code, once with HSE06 and twice with dielectric-dependent PBE0, 6 runs (110 atoms): 315 to 373 s each on 16 vCPUs (AMD EPYC, Intel Xeon).", "melt and quench of the insulator on the channel with PET-MAD, 10 runs (290 atoms): 1,152 to 1,842 s each on 16 vCPUs (AMD EPYC, Intel Xeon).", "r²SCAN relaxation of the stack in our DFT code, 10 runs (386 atoms): 238 to 728 s each on 16 vCPUs (Intel Xeon)."]}